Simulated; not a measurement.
{"formula": "Ca3YbSb3", "space_group": "Cc", "property": "Bader charges", "method": {"name": "r²SCAN+rVV10, with Bader's analysis of the density", "program": "our DFT code", "known_error": "In our tests on over 100 crystals, our DFT code's and VASP's mean charges of an element differed by 0.01 e in the median, and by about 0.3 e at most, in perchlorates, where our DFT code's match a calculation with all the electrons."}, "notes": ["A Bader charge is not an oxidation state: in a salt it's usually smaller, and in an alloy it also counts how the atoms share the space.", "Our own script averages the atoms' charges, and gives any maximum of the density on a bond between two like atoms of a non-metal or metalloid to those atoms.", "The values leave out spin–orbit coupling.", "The remaining notes are on the crystal's structure and ground state.", "r²SCAN binds trivalent Yb too weakly, by about 0.6 eV for each Yb atom beyond its usual error, and divalent YbCl₂ by 0.4, in our tests against measurement. It also puts Yb's filled 4f levels too high, which narrows the gap of a compound of divalent Yb or closes it.", "r²SCAN+rVV10 can give a metal moments that are too large, or that the real one lacks, and can choose the wrong order."], "caution": "Some of these results are doubtful; see the notes after them.", "values": {"mean_charges_e": null}, "structure": {"cell": {"a": 9.373, "b": 13.204, "c": 8.121, "beta": 125.19}, "sites": [["Ca", "4a", 0, 0.0009, 0], ["Ca", "4a", 0.1, 0.249, 0.2084], ["Ca", "4a", 0.3177, 0.1772, 0.8479], ["Yb", "4a", 0.0725, 0.4244, 0.8522], ["Sb", "4a", 0.2441, 0.3793, 0.6021], ["Sb", "4a", 0.3176, 0.0605, 0.481], ["Sb", "4a", 0.4302, 0.3104, 0.2233]], "relaxed_in": "r²SCAN+rVV10", "starting_structure": "a guess, made by putting other elements into another crystal's structure, and relaxing or resizing it with learned potentials"}, "ground_state": {"method": "r²SCAN+rVV10", "program": "our DFT code", "energy_above_hull_meV_per_atom": 3, "magnetic_order": "antiferromagnetic", "kind_of_order_is_decided_in_this_method": false}, "notes_on_the_results": {"notes": ["A run for this analysis departs from the ground state's: a moment differs by 0.81 μB. So one of the two isn't converged, or they are in different states. For that reason its figures, which follow, don't count as the crystal's values.", "Bader charges, in e, as each element's mean: Ca +1.38, Yb +1.46 and Sb −1.87.", "The atoms' regions have mean volumes, in Å³, of: Ca 15.1, Yb 18.4 and Sb 47.2.", "The remaining notes are on the crystal's structure and ground state.", "The magnetic order is undecided, since the lowest states are too close to rank with confidence."]}, "run_times": {"this_property": ["Our DFT code, r²SCAN+rVV10 single point with Bader charges, with its SCF unconverged (28 atoms, 108 k-points, spin-polarised): 28 min on 16 vCPUs (AMD EPYC).", "Our DFT code, r²SCAN+rVV10 single point with Bader charges (28 atoms, 108 k-points, spin-polarised): 2.6 h on 32 vCPUs (Intel Xeon).", "Together these used 91 vCPU-hours."]}}